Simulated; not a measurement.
{"formula": "Eu2CuS3", "space_group": "Pnma", "property": "relaxed structure and formation energy", "method": {"name": "r²SCAN", "program": "dft", "known_error": "On compounds other than oxides and halides in our tests, it missed measured formation enthalpies by 0.06 eV per atom and volumes by 1.6% on average. Its competing phases and elements may have used any of our builds. Put on one zero, their energies agreed within 0.13 meV per atom in nine of ten, but about one magnetic run in fifty ended in another state."}, "notes": ["The hull is built from a list of measured and predicted phases of these elements, in the same method. Most of those were relaxed by a learned potential and then loosely by DFT, which in a few left the potential's cell as it was.", "In our tests the cohesive energies of 22 transition metals missed by 0.4 eV per atom on average, and a compound carries its elements' errors in proportion.", "The states at the Fermi level are averaged over about 0.1 eV.", "A label such as Eu1 counts that element's sites, in the structure's order.", "r²SCAN can make the volume of a compound of divalent Eu 5% too small.", "r²SCAN can choose the wrong magnetic order in a metal."], "caution": "Some of these results are doubtful; see the notes after them.", "structure": {"cell": {"a": 11.066, "b": 3.982, "c": 11.505}, "sites": [["Eu", "4c", -0.0083, 0.25, 0.1831], ["Eu", "4c", 0.3188, 0.25, 0.9914], ["Cu", "4c", 0.2451, 0.25, 0.7128], ["S", "4c", 0.0529, 0.25, 0.6337], ["S", "4c", 0.2227, 0.25, 0.3088], ["S", "4c", 0.3779, 0.25, 0.5569]], "relaxed_in": "r²SCAN", "before_relaxation": {"source": "a calculated one from the Materials Project", "space_group": "Pnma", "cell": {"a": 10.659, "b": 3.94, "c": 12.623}, "sites": [["Eu", "4c", 0.0168, 0.25, 0.2368], ["Eu", "4c", 0.2832, 0.25, 0.9987], ["Cu", "4c", 0.2326, 0.25, 0.7239], ["S", "4c", 0.0575, 0.25, 0.612], ["S", "4c", 0.2605, 0.25, 0.329], ["S", "4c", 0.3904, 0.25, 0.5991]]}}, "values": {"formation_energy_eV_per_atom": -1.827, "energy_above_hull_meV_per_atom": 0, "cohesive_energy_eV_per_atom": 4.68, "band_gap_eV": 0.0, "states_at_fermi_level_per_eV_per_atom": 1.13, "unenhanced_sommerfeld_coefficient_mJ_per_K2_per_mol_of_atoms": 2.67, "density_g_per_cm3": 6.07, "volume_Å3_per_atom": 21.12, "magnetic_order": "ferromagnetic", "kind_of_order_is_decided_in_this_method": true, "net_moment_μB_per_formula_unit": 13.0, "dimensions_of_bonding": 3, "is_polar": false, "nearest_neighbours_Å": {"Cu–S": 2.3, "Eu–S": 2.86}, "neighbours": {"Eu1": "7 S at 2.86 to 3.03 Å", "Eu2": "7 S at 2.93 to 3.04 Å and 3 Cu at 3.31 Å [1 more S at 3.80 Å]", "Cu": "4 S (2 at 2.30, 1 at 2.31 and 1 at 2.32 Å) and 3 Eu at 3.31 Å [CuS₄ tetrahedron, angles 106 to 120°]", "S1": "1 Cu at 2.31 Å and 5 Eu (4 at 2.94 and 1 at 2.96 Å)", "S2": "2 Cu at 2.30 Å (120° apart) and 4 Eu (2 at 2.93, 1 at 2.94 and 1 at 2.98 Å)", "S3": "1 Cu at 2.32 Å and 5 Eu (2 at 2.86, 1 at 3.03 and 2 at 3.04 Å)"}, "shortest_distances_of_other_pairs_Å": {"Eu–Eu": 3.98, "Cu–Cu": 3.98}, "lowest_mixture_of_other_formulas": [{"formula": "Eu3S4", "space_group": "I-43d", "share_of_atoms": 0.389, "formation_energy_eV_per_atom": -2.19, "structure_is_from": "the Materials Project"}, {"formula": "EuCu3S3", "space_group": "R-3", "share_of_atoms": 0.389, "formation_energy_eV_per_atom": -0.915, "structure_is_by_analogy": true}, {"formula": "EuS", "space_group": "Fm-3m", "share_of_atoms": 0.222, "formation_energy_eV_per_atom": -2.456, "structure_is_from": "the Materials Project"}], "energy_above_that_mixture_meV_per_atom": -74}, "measured": ["Measured: density 5.85 g/cm³ (orthorhombic, X-ray density)."], "notes_on_the_results": {"notes": ["DFT reaches this structure both by itself and after a learned potential has taken the relaxation's first steps. No distortion of lower symmetry was looked for, except any that an order of spins or orbitals brings, so the crystal may be unstable against one.", "The crystal's relaxation moved far from the starting structure.", "Through its 7 S, Eu1 shares edges with 10 Eu and 4 Cu, and corners with 6 Eu and 1 Cu. Through its 7 S, Eu2 shares faces with 2 Eu, edges with 8 Eu and 3 Cu, and corners with 4 Eu and 3 Cu. Through its 4 S, Cu shares edges with 7 Eu, and corners with 4 Eu and 2 Cu (Cu–S–Cu 120°).", "The formation energy is relative to distorted bcc Eu (antiferromagnetic in r²SCAN), fcc Cu and orthorhombic S₈.", "Another structure of this formula, one built by analogy with a form of Ba₂MnS₃, in space group Pnma too, lies 4 meV per atom below the crystal, which counts as a tie, and has nearly the same volume.", "It has no gap, as the valence and conduction bands overlap, by at least 0.19 eV. r²SCAN puts europium's filled 4f states too high, which often closes a gap, and then makes its magnetic order unreliable. In that functional the crystal's electrons nearly fill whole bands, so the real one may well be a semiconductor."]}, "run_times": {"relaxation_and_ground_state": ["r²SCAN single point, 2 runs (24 atoms, 20 k-points, spin-polarised): 44 to 55 s each on 4 vCPUs (AMD EPYC).", "r²SCAN single point, 21 runs (spin-polarised): from 16 s (24 atoms, 84 k-points, light settings) to 1.7 min (24 atoms, 216 k-points) on 16 vCPUs (AMD EPYC), summing to 15 min.", "r²SCAN relaxation, 4 runs (24 atoms, spin-polarised): from 22 s (32 k-points, 2 steps) to 92 s (84 k-points, 9 steps) on 16 vCPUs (AMD EPYC), summing to 3.7 min.", "r²SCAN single point (24 atoms, 72 k-points, spin-polarised, light settings): 10 min on 16 vCPUs (AMD EPYC).", "r²SCAN single point with band energies, 2 runs (24 atoms, 216 k-points, spin-polarised): 55 s (bands at 4 k-points) and 89 s (bands at 120 k-points) on 16 vCPUs (AMD EPYC).", "Together these used 8.6 vCPU-hours."]}}